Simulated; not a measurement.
{"formula": "LaPtTe", "space_group": "C2/m", "property": "plasma frequency and Fermi velocity", "method": {"name": "r²SCAN+rVV10", "program": "The DFT code and BoltzTraP2 26.3.1", "known_error": "In our tests on 28 metals, its plasma frequencies missed the measured ones by 13% in the median and were mostly too high, most of all in the magnets Fe and FeSn, at 1.7 and 2.6 times the measured."}, "notes": ["BoltzTraP2 interpolated the bands from 946 irreducible k-points. The sums over the Fermi surface are at 300 K, without spin–orbit coupling. The plasma frequency is Drude's, unscreened. All electrons are taken to have one mean free path λ, which isn't calculated. Correlations that make electrons heavier are left out."], "caution": "Some of these results are doubtful; see the notes after them.", "values": {"plasma_frequency_eV": 0.45, "rms_fermi_velocity_1e5_m_per_s": 2.62, "resistivity_times_mean_free_path_1e-16_ohm_m2": 663, "lowest_plasma_frequency_eV": 0.38, "highest_plasma_frequency_eV": 0.5, "resistivity_times_mean_free_path_along_best_axis_1e-16_ohm_m2": 566, "resistivity_times_mean_free_path_along_worst_axis_1e-16_ohm_m2": 891}, "structure": {"cell": {"a": 11.304, "b": 4.4, "c": 6.724, "beta": 95.54}, "sites": [["La", "4i", 0.1221, 0, 0.1928], ["Pt", "4i", 0.4228, 0, 0.1364], ["Te", "4i", 0.1618, 0, 0.6901]], "relaxed_in": "r²SCAN+rVV10", "starting_structure": "a calculated one from the Alexandria database"}, "ground_state": {"method": "r²SCAN+rVV10", "program": "dft", "energy_above_hull_meV_per_atom": 116, "magnetic_order": "none"}, "notes_on_the_results": {"notes": ["The plasma frequency is 0.50 eV along b, 0.46 at 19° from a and 0.38 at 19° from the normal to the ab plane, with a root mean square of 0.45. On their own k-mesh, these sums have 0.031 states per eV and atom at the Fermi level.", "The resistivity times λ is 566 × 10⁻¹⁶ Ω m² along b, 612 at 5° from [10−1] and 891 at 25° from the normal to the ab plane, with a harmonic mean of 663.", "In this method it has few carriers, whose number rests on a slight overlap of the bands, so these figures are only rough.", "The remaining notes are on the crystal's structure and ground state.", "The ground state's bands, in r²SCAN+rVV10, touch or overlap only slightly, and that functional can close a real gap."]}, "run_times": {"this_property": ["r²SCAN+rVV10 single point with band energies, 5 runs (6 atoms, 288 k-points): from 9 s (bands at 137 k-points) to 41 s (bands at 946 k-points) on 16 vCPUs, summing to 93 s.", "BoltzTraP2, band interpolation and Boltzmann transport, 3 runs (6 atoms, 3 bands): from 2 s (137 irreducible k-points) to 4 s (946 irreducible k-points) on 4 vCPUs (AMD EPYC), summing to 8 s.", "Together these used 25 vCPU-minutes."]}}